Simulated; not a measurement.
{"formula": "CaFeSi", "space_group": "P4/nmm", "property": "plasma frequency and Fermi velocity", "method": {"name": "r²SCAN", "program": "The DFT code and BoltzTraP2 26.3.1", "known_error": "In our tests on 28 metals, its plasma frequencies missed the measured ones by 13% in the median and were mostly too high, most of all in the magnets Fe and FeSn, at 1.7 and 2.6 times the measured."}, "notes": ["BoltzTraP2 interpolated the bands from 1024 irreducible k-points. The sums over the Fermi surface are at 300 K, without spin–orbit coupling, averaged over magnetic domains. The plasma frequency is Drude's, unscreened. All electrons are taken to have one mean free path λ, which isn't calculated. Correlations that make electrons heavier are left out.", "These are the figures of the magnetic order that is given, and can change much with that order.", "The remaining notes are on the crystal's structure and ground state.", "r²SCAN puts the magnetic metals Cr, Fe and Co too low in energy beside many of their compounds, so one that has been made can seem unstable, most of all where that element is among its competing phases.", "r²SCAN can give a metal moments that are too large, or that the real one lacks, and can choose the wrong order."], "caution": "Some of these results are doubtful; see the notes after them.", "structure": {"origin_choice": 2, "cell": {"a": 4.133, "c": 6.747}, "sites": [["Ca", "2c", 0.25, 0.25, 0.3273], ["Fe", "2a", 0.75, 0.25, 0], ["Si", "2c", 0.25, 0.25, 0.8124]], "relaxed_in": "r²SCAN", "starting_structure": "a calculated one, made by putting other elements into a structure from the Materials Project or the Crystallography Open Database and relaxing it with the learned potential PET-OMat"}, "values": {"plasma_frequency_eV": 1.3, "rms_fermi_velocity_1e5_m_per_s": 3.65, "resistivity_times_mean_free_path_1e-16_ohm_m2": 110, "lowest_plasma_frequency_eV": 0.37, "highest_plasma_frequency_eV": 1.57, "resistivity_times_mean_free_path_along_best_axis_1e-16_ohm_m2": 76.3, "resistivity_times_mean_free_path_along_worst_axis_1e-16_ohm_m2": null}, "ground_state": {"method": "r²SCAN", "program": "dft", "energy_above_hull_meV_per_atom": 50, "magnetic_order": "antiferromagnetic"}, "notes_on_the_results": {"notes": ["The plasma frequency is 1.57 eV in the ab plane and 0.37 along c, with a root mean square of 1.30. On their own k-mesh, these sums have 0.093 states per eV and atom at the Fermi level.", "The resistivity times λ is 76.3 × 10⁻¹⁶ Ω m² in the ab plane and 1000 along c, with a harmonic mean of 110. A product of over 999 isn't given as a value, since it is only rough, and the k-mesh's noise can make it far too low.", "In this method it has few carriers, whose number rests on a slight overlap of the bands, so these figures are only rough.", "The remaining notes are on the crystal's structure and ground state.", "In its magnetic order, a distortion strains the crystal by up to 1.4%, which is averaged out in the structure that is given."]}, "run_times": {"this_property": ["r²SCAN single point with band energies, 8 runs (12 atoms, 432 k-points, spin-polarised): from 18 s (bands at 65 k-points) to 54 s (bands at 320 k-points) on 16 vCPUs, summing to 4.5 min.", "BoltzTraP2, band interpolation and Boltzmann transport, 4 runs (12 atoms, 8 bands): from 3 s (65 irreducible k-points) to 6 s (1,024 irreducible k-points) on 4 vCPUs (AMD EPYC), summing to 16 s.", "Together these used 74 vCPU-minutes."]}}